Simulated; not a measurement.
{"formula": "ZrRhGa", "space_group": "Pnma", "property": "plasma frequency and Fermi velocity", "method": {"name": "r²SCAN", "program": "The DFT code and BoltzTraP2 26.3.1", "known_error": "In our tests on 28 metals, its plasma frequencies missed the measured ones by 13% in the median and were mostly too high, most of all in the magnets Fe and FeSn, at 1.7 and 2.6 times the measured."}, "notes": ["BoltzTraP2 interpolated the bands from 440 irreducible k-points. The sums over the Fermi surface are at 300 K, without spin–orbit coupling. The plasma frequency is Drude's, unscreened. All electrons are taken to have one mean free path λ, which isn't calculated. Correlations that make electrons heavier are left out."], "structure": {"cell": {"a": 6.59, "b": 4.22, "c": 7.324}, "sites": [["Zr", "4c", 0.003, 0.25, 0.2004], ["Rh", "4c", 0.3389, 0.25, 0.936], ["Ga", "4c", 0.2193, 0.25, 0.6083]], "relaxed_in": "r²SCAN", "starting_structure": "a calculated one from the Alexandria database"}, "values": {"plasma_frequency_eV": 2.82, "rms_fermi_velocity_1e5_m_per_s": 3.43, "resistivity_times_mean_free_path_1e-16_ohm_m2": 23.1, "lowest_plasma_frequency_eV": 2.71, "highest_plasma_frequency_eV": 2.99, "resistivity_times_mean_free_path_along_best_axis_1e-16_ohm_m2": 20.0, "resistivity_times_mean_free_path_along_worst_axis_1e-16_ohm_m2": 26.2}, "ground_state": {"method": "r²SCAN", "program": "dft", "energy_above_hull_meV_per_atom": 26, "magnetic_order": "none"}, "notes_on_the_results": {"notes": ["The plasma frequency is 2.99 eV along b, 2.74 along a and 2.71 along c, with a root mean square of 2.82. On their own k-mesh, these sums have 0.44 states per eV and atom at the Fermi level.", "The resistivity times λ is 20.0 × 10⁻¹⁶ Ω m² along b, 24.0 along a and 26.2 along c, with a harmonic mean of 23.1.", "The remaining notes are on the crystal's structure and ground state.", "The crystal lies 26 meV per atom above another structure of this formula, one from the Materials Project in space group P-62m."]}, "run_times": {"this_property": ["r²SCAN single point with band energies, 5 runs (12 atoms, 224 k-points): from 11 s (bands at 75 k-points) to 35 s (bands at 440 k-points) on 16 vCPUs (Intel Xeon), summing to 1.9 min.", "BoltzTraP2, band interpolation and Boltzmann transport, 3 runs (12 atoms, 8 bands): from 2 s (75 irreducible k-points) to 3 s (440 irreducible k-points) on 4 vCPUs (Intel Xeon), summing to 8 s.", "Together these used 32 vCPU-minutes."]}}